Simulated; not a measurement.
{"formula": "V", "space_group": "Im-3m", "property": "a calculation that gave no result", "of": {"calculation": "a search for hops corrected by DFT", "settings": {"ion": "V", "by": "interstitial", "directions": 3}}, "method": {"name": "a search for hops corrected by DFT, for the crystal as relaxed in r²SCAN", "program": "UPET 0.3.1, and the DFT code"}, "structure": {"cell": {"a": 2.982}, "sites": [["V", "2a", 0, 0, 0]], "relaxed_in": "r²SCAN", "starting_structure": "a measured one from the Crystallography Open Database"}, "ground_state": {"method": "r²SCAN", "program": "dft", "energy_above_hull_meV_per_atom": 0, "magnetic_order": "none"}, "notes_on_the_results": {"notes": ["No barrier is given for interstitial V in all three directions, since DFT didn't settle the saddle in 10 steps from the learned potential's structure. The search ran in the learned potential PET-MAD, in a supercell of 54 atoms that repeats every 8.9 Å, with the crystal's lattice held. The interstitial is neutral, since the crystal is a metal. As the potential relaxes it, without DFT, the interstitial is a pair of V atoms 2.18 Å apart that share one V site. Energies are counted from the interstitial's lowest form, and the potential's values, with the same correction for the cell's size, are in brackets. Those, and the lengths of the hops, come from structures that the potential relaxed and DFT didn't. The hop calculated in r²SCAN is one in which 3 atoms move together, by 1.52, 1.07 and 1.07 Å, with its saddle at 0.33 eV (0.23). DFT's steps broke off before they had settled the saddle at 0.33 eV, so that energy is only the last step's, and is no result. The potential's own energies, on structures that it relaxed and DFT didn't, give 0.23 eV. Taken as they stand, DFT's give a path in all three directions at 0.33 eV, which includes −0.08 eV for the cell's size, from structures that the potential relaxed and DFT didn't. That figure comes from a run that broke down, so it is no result. In the supercell the potential has 0.01 eV for the saddle that limits its own easiest path, and on the same structures, with no atom moved, a second potential, PET-OMat, has 0.00 eV."]}, "run_times": {"this_calculation": ["The learned potential PET-MAD, relaxations and nudged elastic bands for an interstitial's hops (55 atoms, at least 4 paths, minima and saddles relaxed again with 217 atoms): 2.5 min on 16 vCPUs (AMD EPYC).", "The learned potential PET-MAD, finite-difference Hessian to precondition DFT's steps, 2 runs (55 atoms): 48 to 60 s each on 4 vCPUs (AMD EPYC).", "r²SCAN single point, 13 runs (55 atoms, 5×5×5 k-mesh): 44 s to 25 min each on 16 vCPUs, summing to 2.1 h.", "Together these used 35 vCPU-hours."]}}